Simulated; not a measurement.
{"formula": "AgCrTiS4", "space_group": "Cm", "property": "magnetic ground state among collinear orders", "method": {"name": "r²SCAN", "program": "dft", "known_error": "On insulators without a U in our tests, it told rightly whether a magnet has a net moment or is an antiferromagnet in 124 of 135, missed measured ordered moments by 0.4 μB on average, and gave an order to 9 of 22 that really have none. Its competing phases and elements may have used one too. Put on one zero, their energies agreed within 0.13 meV per atom in nine of ten, but about one magnetic run in fifty ended in another state."}, "notes": ["The moments are spins alone, and a site's is that within a sphere whose radius is about 0.4 of its atom's shortest bond.", "A label such as S3 counts that element's sites, in the structure's order."], "caution": "Some of these results are doubtful; see the notes after them.", "structure": {"cell": {"a": 14.007, "b": 3.484, "c": 5.982, "beta": 114.79}, "sites": [["Ag", "2a", 0, 0, 0], ["Cr", "2a", 0.2523, 0, 0.2697], ["Ti", "2a", 0.7474, 0, 0.7314], ["S", "2a", 0.1362, 0, 0.48], ["S", "2a", 0.3532, 0, 0.0296], ["S", "2a", 0.6485, 0, -0.0042], ["S", "2a", 0.8617, 0, 0.5324]], "relaxed_in": "r²SCAN", "starting_structure": "a calculated one from the Materials Project"}, "values": {"magnetic_order": "antiferromagnetic", "kind_of_order_is_decided_in_this_method": true, "net_moment_μB_per_formula_unit": 0.0, "site_moments_μB": {"Cr": [2.69, -2.69], "S3": [0.04, -0.04]}, "list_of_orders": [{"order": "the ground state's order (spins opposed in none of the Cr–Cr pairs at 3.48 Å, all at 5.98 Å, all at 7.22 Å and none at 7.26 Å)", "energy_meV_per_magnetic_atom": -3.4}, {"order": "spins opposed in none of the Cr–Cr pairs at 3.48 Å, all at 5.98 Å, half at 7.22 Å and half at 7.26 Å", "energy_meV_per_magnetic_atom": -3.2}, {"order": "spins opposed in none of the Cr–Cr pairs at 3.48 Å, all at 5.98 Å, none at 7.22 Å and all at 7.26 Å", "energy_meV_per_magnetic_atom": -2.9}, {"order": "spins opposed in none of the Cr–Cr pairs at 3.48 Å, half at 5.98 Å, all at 7.22 Å and half at 7.26 Å", "energy_meV_per_magnetic_atom": -2.3}, {"order": "parallel spins", "energy_meV_per_magnetic_atom": 0}, {"order": "spins opposed in all of the Cr–Cr pairs at 3.48 Å, none at 5.98 Å, half at 7.22 Å and half at 7.26 Å", "energy_meV_per_magnetic_atom": 7.2}]}, "ground_state": {"method": "r²SCAN", "program": "dft", "energy_above_hull_meV_per_atom": 13}, "notes_on_the_results": {"notes": ["By their coarse meshes of k-points, the list's energies can be several meV off.", "Another structure of this formula, one from the Materials Project in space group I2_12_12_1, lies 9 meV per atom below the crystal.", "Spins are parallel out to 3.48 Å, and opposed in all of the Cr–Cr pairs at 5.98 Å and in all at 6.92 Å.", "This is the lowest state found from 11 collinear starts. The list's distances and energies, per Cr, are from rougher runs with fewer k-points, on the structure relaxed from parallel spins. With the full k-points, and relaxed only where that promised a gain, this state lies 3.4 meV per Cr below parallel spins. Relaxing this order promised next to no gain, so its structure is the one to which the parallel start relaxed. The list leaves out further states, from −2.1 up.", "Without a U, the gap in r²SCAN of a compound with moments on an open d shell can be several times too narrow."]}}